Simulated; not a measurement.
{"material": "amorphous SiO₂/largely crystalline HfO₂ with an oxide layer of 75% Mo and 25% P", "family": "dipole layers between amorphous silica and largely crystalline hafnia", "design": {"dopant": "Mo", "codopant": "P", "share": 25}, "added_cations_1e14_per_cm2": {"Mo": 5.44, "P": 1.81}, "method": "Learned potentials made this structure. NEP89 quenched the two films, and PET-MAD relaxed them, and then, with every mass set to 25 u, melted the middle of the stack at 5000 K, held it at 3200 K for 4.5 ps, cooled it to 1400 K in 9 ps and then to 100 K, and relaxed it. r²SCAN at 500 eV (PAW, Γ point, dipole correction) then relaxed it for up to 12 steps, towards 0.12 eV/Å. Atoms tagged 0 stayed where the potentials put them, and those tagged 2 moved as one body. The undoped stacks' and crystalline oxides' values were calculated beforehand in the DFT code, with the same PAW files. A threshold shift is the vacuum step of a blank, which is the same stack with a layer of HfO₂, less this stack's. In trials with P alone, no chain of bonds joined the silica to the hafnia in 3 of 16 cells. The shift of such a cell is that of two separate faces with the oxide between them, and not of a bonded gate stack.", "check_against_measurements": "This method missed its check: for six elements, differences between mean shifts were 0.32 V off, where 0.25 was allowed and predicting no change gives 0.44. That supports a large change's direction, and not its size. The other quantities are unchecked. No measured shift was compared for Mo. No measured shift was compared for P.", "limits": "There is no silicon channel, gate metal or fixed charge, and the layer was put at the interface by hand. The potentials have no explicit long-range electrostatics. PET-MAD's energies favour large dipoles more than r²SCAN's do, so it probably exaggerates differences between layers. The slab's free faces can set its gap. The melt's height is fixed by an assumed volume for each oxide, which the added thickness mostly repeats.", "note": "This is one small glass. Its step scatters from glass to glass by 0.6 to 1.2 V, depending on the layer, so only the mean of many is a prediction. A state's shares are as the DFT code divides it among the atoms, and another division would give other shares.", "zero_of_the_shifts": "The blank only adds HfO₂ to HfO₂, which should shift nothing, yet its vacuum step lies 0.26 ± 0.05 V from that of the stack with no layer, for an unknown cause. So the zero of these shifts is unsure by about that much, and those from the blank were mostly more negative than the measured ones. This layer's mean shift is negative from the blank and positive from the stack with no layer, so the calculation doesn't show which way it moves a threshold.", "left_out_of_the_mean_because": "the gap was under 0.2 eV", "r2SCAN": {"vacuum_step_hafnia_less_silica_eV": -2.806, "slab_gap_eV": 0.057, "highest_filled_state_shares": {"O": 0.92, "Si": 0.07, "Hf": 0.0, "Mo": 0.01, "P": 0.0}, "lowest_empty_state_shares": {"O": 0.4, "Si": 0.01, "Hf": 0.03, "Mo": 0.56, "P": 0.0}, "threshold_shift_V": 2.072, "largest_force_left_eV_per_angstrom": 0.181, "dopants": {"Mo": {"effective_coordination_number": 3.95, "oxygen_bond_angstrom": 1.787, "share_of_its_oxygens_on_Si": 0.15, "share_of_its_oxygens_on_Hf": 0.54}, "P": {"effective_coordination_number": 3.98, "oxygen_bond_angstrom": 1.536, "share_of_its_oxygens_on_Si": 0.12, "share_of_its_oxygens_on_Hf": 0.62}}, "Si_O_Si_bridges": 45, "oxygens_on_one_Si": 6, "O_O_bonds": 0}, "structure_from_the_learned_potentials": {"cell_angstrom": [10.5, 10.5, 31.0], "elements": "O O Si O O O O O O O Si O O O Si Si O O Si Si O O Si Si O O Si O Si Si O Si Si Si Si Si O Si Si O Si O Si O O O O O Si O O O O O O Si O O O O O O O Si O O Si O O O O O O Hf Hf Hf O O O Hf O O O O O Hf O O O Hf Hf Hf O O O Hf O O O O O Hf O O O O O O O Hf O O O O Hf O Hf O O Hf Hf O O O Hf O O O O O Hf O Hf Hf Hf Hf O Hf O O O Hf O Hf O O O Mo O O O O O O O Mo O O O O O P Mo O O O O O P O O Mo Mo Mo O", "tags": "1010001011010010111101101000001110001111111110101111000010000010000101112211222121112211111212222121121221212212111112122111222222211112111222211111111111111111111111111111111", "positions_angstrom": [[8.76, 8.3, 10.31], [10.096, 2.97, 6.278], [1.124, 9.793, 11.424], [10.276, 7.886, 8.401], [8.275, 9.634, 7.757], [0.673, 5.413, 7.519], [8.15, 4.577, 10.652], [6.567, 9.819, 5.612], [1.119, 6.299, 9.967], [0.854, 0.781, 12.009], [7.968, 6.648, 6.626], [0.986, 6.84, 14.577], [10.433, 0.871, 7.822], [6.603, 4.826, 8.618], [6.319, 7.415, 12.241], [10.237, 1.318, 6.267], [1.776, 3.79, 21.378], [9.417, 1.477, 13.585], [7.277, 0.825, 10.598], [2.179, 5.555, 10.936], [8.426, 7.992, 5.771], [3.801, 2.117, 11.305], [5.235, 2.67, 11.867], [3.906, 7.888, 8.177], [3.372, 6.598, 11.276], [9.047, 0.356, 5.643], [1.273, 0.52, 8.653], [5.052, 3.951, 6.797], [8.095, 9.594, 6.144], [8.754, 8.41, 8.709], [5.599, 4.01, 11.017], [3.742, 8.187, 11.183], [3.15, 2.668, 9.931], [2.573, 0.771, 6.113], [4.541, 2.48, 7.248], [5.128, 10.182, 6.278], [2.548, 9.123, 11.768], [9.853, 1.377, 11.988], [9.149, 8.026, 11.839], [7.706, 8.183, 12.588], [6.643, 5.001, 10.264], [6.597, 10.12, 9.894], [0.342, 5.895, 13.336], [2.688, 4.208, 10.205], [1.467, 5.275, 12.376], [2.347, 10.496, 7.549], [5.062, 8.422, 12.084], [4.578, 6.407, 8.028], [8.853, 3.262, 10.028], [9.881, 2.783, 11.209], [6.418, 6.475, 10.921], [6.4, 1.57, 11.8], [7.896, 7.128, 8.196], [5.435, 1.147, 6.96], [3.135, 2.264, 6.452], [9.962, 4.317, 7.24], [8.718, 0.428, 11.366], [4.354, 2.448, 8.854], [2.32, 7.533, 7.938], [6.473, 6.124, 6.269], [8.878, 5.3, 6.516], [1.109, 0.936, 5.432], [4.017, 8.531, 9.642], [0.96, 6.769, 8.413], [9.624, 3.639, 8.686], [4.681, 8.892, 7.163], [5.628, 5.337, 7.42], [1.863, 1.838, 9.407], [3.78, 10.468, 5.354], [9.697, 6.601, 12.457], [2.952, 0.967, 14.076], [0.984, 9.918, 9.804], [5.71, 5.646, 23.636], [6.965, 2.144, 25.217], [0.002, 2.502, 18.018], [5.241, 2.145, 21.499], [8.433, 5.648, 23.822], [5.71, 2.145, 23.635], [5.673, 0.395, 25.592], [9.642, 5.637, 17.96], [5.671, 7.401, 25.592], [7.53, 9.548, 21.023], [4.577, 5.492, 19.908], [10.04, 9.419, 19.967], [0.418, 3.897, 25.584], [9.549, 7.396, 24.11], [3.462, 7.396, 15.381], [9.286, 5.991, 19.992], [7.728, 4.814, 18.185], [3.545, 1.943, 18.116], [8.571, 0.583, 20.126], [6.967, 9.143, 25.217], [3.443, 0.024, 18.666], [3.185, 2.147, 23.831], [5.713, 9.142, 23.634], [9.547, 3.896, 24.109], [0.419, 0.396, 25.584], [6.924, 7.181, 20.965], [8.435, 9.146, 23.823], [4.46, 4.026, 22.022], [10.459, 8.927, 12.144], [4.297, 7.399, 24.122], [8.062, 10.102, 18.451], [8.114, 7.395, 25.64], [2.859, 3.897, 25.644], [4.552, 7.366, 22.055], [5.671, 3.899, 25.592], [1.971, 5.941, 20.325], [8.112, 3.896, 25.636], [1.71, 9.145, 25.217], [9.762, 3.773, 21.993], [0.417, 7.396, 25.584], [2.919, 8.219, 17.813], [2.853, 4.046, 18.448], [5.715, 5.741, 21.567], [9.542, 1.098, 16.666], [0.681, 2.1, 21.598], [0.461, 5.64, 23.628], [4.32, 1.999, 16.306], [1.711, 5.644, 25.216], [6.966, 5.646, 25.217], [4.694, 8.694, 19.639], [8.391, 2.28, 18.645], [10.438, 1.557, 19.812], [9.548, 0.397, 24.111], [3.182, 9.149, 23.831], [2.858, 0.397, 25.646], [3.183, 5.648, 23.83], [0.458, 2.144, 23.629], [8.114, 0.395, 25.639], [4.299, 0.397, 24.123], [9.728, 0.466, 21.995], [9.246, 9.437, 17.099], [0.822, 9.429, 21.512], [5.639, 8.983, 21.421], [4.299, 3.899, 24.12], [8.821, 5.735, 15.921], [0.201, 5.38, 21.299], [1.711, 1.801, 17.542], [0.46, 9.142, 23.629], [8.431, 2.146, 23.823], [1.712, 2.146, 25.216], [2.857, 7.397, 25.645], [8.697, 7.904, 20.203], [10.29, 3.993, 16.56], [5.237, 5.188, 16.043], [0.739, 8.937, 16.367], [7.081, 3.442, 19.089], [6.813, 4.166, 20.753], [5.597, 2.996, 18.348], [4.731, 0.282, 21.943], [6.794, 1.244, 15.022], [10.131, 4.602, 14.087], [1.868, 0.553, 21.763], [3.781, 2.491, 20.148], [3.652, 2.398, 14.636], [5.931, 6.51, 13.58], [2.431, 3.573, 14.808], [4.946, 3.049, 13.428], [0.116, 4.216, 19.076], [9.125, 7.645, 18.085], [3.302, 9.039, 19.056], [5.246, 6.701, 15.3], [6.855, 1.677, 20.494], [7.78, 2.112, 9.678], [10.022, 7.473, 21.844], [6.246, 7.721, 16.207], [8.506, 9.789, 15.289], [9.325, 4.397, 15.393], [8.354, 3.252, 15.24], [1.095, 6.325, 17.221], [1.77, 7.518, 16.162], [3.083, 4.523, 20.098], [8.457, 1.133, 15.081], [2.261, 8.83, 20.178]]}, "structure_after_r2SCAN": {"cell_angstrom": [10.5, 10.5, 31.0], "elements": "O O Si O O O O O O O Si O O O Si Si O O Si Si O O Si Si O O Si O Si Si O Si Si Si Si Si O Si Si O Si O Si O O O O O Si O O O O O O Si O O O O O O O Si O O Si O O O O O O Hf Hf Hf O O O Hf O O O O O Hf O O O Hf Hf Hf O O O Hf O O O O O Hf O O O O O O O Hf O O O O Hf O Hf O O Hf Hf O O O Hf O O O O O Hf O Hf Hf Hf Hf O Hf O O O Hf O Hf O O O Mo O O O O O O O Mo O O O O O P Mo O O O O O P O O Mo Mo Mo O", "tags": "1010001011010010111101101000001110001111111110101111000010000010000101112211222121112211111212222121121221212212111112122111222222211112111222211111111111111111111111111111111", "positions_angstrom": [[8.732, 8.316, 10.308], [10.096, 2.97, 6.278], [1.113, 9.752, 11.398], [10.276, 7.886, 8.401], [8.275, 9.634, 7.757], [0.673, 5.413, 7.519], [8.143, 4.564, 10.658], [6.567, 9.819, 5.612], [1.115, 6.3, 9.967], [0.837, 0.734, 11.986], [7.968, 6.648, 6.626], [0.88, 6.773, 14.501], [10.433, 0.871, 7.822], [6.603, 4.826, 8.618], [6.318, 7.417, 12.225], [10.237, 1.318, 6.267], [1.701, 3.641, 21.19], [9.441, 1.472, 13.561], [7.243, 0.842, 10.63], [2.178, 5.54, 10.911], [8.426, 7.992, 5.771], [3.809, 2.122, 11.304], [5.223, 2.722, 11.85], [3.906, 7.888, 8.177], [3.361, 6.581, 11.287], [9.047, 0.356, 5.643], [1.273, 0.52, 8.653], [5.052, 3.951, 6.797], [8.095, 9.594, 6.144], [8.754, 8.41, 8.709], [5.574, 4.046, 10.983], [3.734, 8.169, 11.184], [3.152, 2.656, 9.924], [2.573, 0.771, 6.113], [4.541, 2.48, 7.248], [5.128, 10.182, 6.278], [2.541, 9.104, 11.773], [9.852, 1.356, 11.958], [9.131, 8.005, 11.82], [7.704, 8.174, 12.6], [6.648, 5.013, 10.25], [6.521, 10.146, 9.979], [0.285, 5.824, 13.255], [2.697, 4.202, 10.186], [1.443, 5.218, 12.336], [2.347, 10.496, 7.549], [5.043, 8.4, 12.107], [4.578, 6.407, 8.028], [8.843, 3.252, 10.018], [9.88, 2.766, 11.191], [6.432, 6.492, 10.902], [6.413, 1.65, 11.845], [7.896, 7.128, 8.196], [5.435, 1.147, 6.96], [3.135, 2.264, 6.452], [9.962, 4.317, 7.24], [8.691, 0.416, 11.378], [4.354, 2.448, 8.854], [2.32, 7.533, 7.938], [6.473, 6.124, 6.269], [8.878, 5.3, 6.516], [1.109, 0.936, 5.432], [4.019, 8.515, 9.651], [0.96, 6.769, 8.413], [9.624, 3.639, 8.686], [4.681, 8.892, 7.163], [5.628, 5.337, 7.42], [1.858, 1.827, 9.424], [3.78, 10.468, 5.354], [9.647, 6.546, 12.391], [2.403, 1.863, 13.992], [0.984, 9.894, 9.785], [5.639, 5.513, 23.478], [6.894, 2.011, 25.06], [-0.041, 2.456, 17.903], [5.144, 2.009, 21.333], [8.362, 5.516, 23.665], [5.64, 2.012, 23.478], [5.602, 0.263, 25.435], [9.526, 5.611, 17.809], [5.6, 7.268, 25.434], [7.452, 9.468, 20.854], [4.544, 5.371, 19.74], [9.984, 9.33, 19.787], [0.347, 3.764, 25.426], [9.478, 7.264, 23.953], [3.41, 7.272, 15.288], [9.122, 5.915, 19.824], [7.589, 4.772, 18.003], [3.508, 1.836, 17.958], [8.486, 0.521, 19.98], [6.896, 9.01, 25.06], [3.422, -0.112, 18.423], [3.114, 2.014, 23.674], [5.642, 9.009, 23.476], [9.476, 3.764, 23.952], [0.348, 0.263, 25.427], [6.863, 7.099, 20.897], [8.364, 9.013, 23.666], [4.376, 3.908, 21.86], [10.461, 8.872, 12.132], [4.226, 7.266, 23.964], [8.023, 10.068, 18.31], [8.043, 7.262, 25.483], [2.788, 3.764, 25.486], [4.467, 7.238, 21.9], [5.6, 3.766, 25.435], [1.941, 5.835, 20.228], [8.041, 3.764, 25.478], [1.639, 9.013, 25.06], [9.69, 3.639, 21.829], [0.346, 7.264, 25.427], [2.937, 8.035, 17.692], [2.79, 3.959, 18.312], [5.648, 5.633, 21.408], [9.537, 1.062, 16.6], [0.641, 1.951, 21.451], [0.39, 5.508, 23.47], [4.187, 2.098, 16.132], [1.64, 5.512, 25.058], [6.895, 5.514, 25.06], [4.65, 8.603, 19.511], [8.352, 2.27, 18.56], [10.382, 1.461, 19.664], [9.477, 0.265, 23.954], [3.112, 9.016, 23.674], [2.787, 0.264, 25.489], [3.112, 5.515, 23.672], [0.386, 2.012, 23.472], [8.043, 0.262, 25.481], [4.228, 0.265, 23.965], [9.666, 0.336, 21.838], [9.301, 9.423, 17.008], [0.747, 9.277, 21.336], [5.58, 8.859, 21.284], [4.228, 3.766, 23.963], [8.734, 5.67, 15.781], [0.098, 5.203, 21.021], [1.661, 1.742, 17.457], [0.389, 9.009, 23.472], [8.36, 2.013, 23.666], [1.641, 2.013, 25.058], [2.786, 7.264, 25.487], [8.611, 7.842, 20.047], [10.224, 3.955, 16.465], [5.306, 5.092, 15.987], [0.763, 8.868, 16.302], [7.011, 3.4, 18.939], [6.787, 4.084, 20.623], [5.532, 2.862, 18.235], [4.656, 0.156, 21.802], [6.752, 1.162, 14.893], [10.077, 4.51, 13.987], [1.795, 0.398, 21.641], [3.694, 2.352, 19.992], [3.538, 2.931, 14.628], [5.938, 6.48, 13.553], [2.687, 4.371, 15.019], [4.906, 3.221, 13.384], [0.025, 4.198, 18.997], [9.043, 7.599, 17.942], [3.27, 8.924, 18.884], [5.213, 6.61, 15.251], [6.76, 1.581, 20.352], [7.769, 2.103, 9.684], [9.966, 7.377, 21.651], [6.14, 7.663, 16.192], [8.532, 9.748, 15.237], [9.262, 4.332, 15.284], [8.285, 3.187, 15.176], [0.991, 6.253, 17.168], [1.72, 7.388, 16.066], [3.034, 4.414, 19.963], [8.412, 1.095, 14.997], [2.203, 8.757, 19.988]]}, "run_times": ["melt and quench of 2 cells with the learned potential PET-MAD, 64 runs (175 atoms): 2,249 to 5,786 s each on 4 vCPUs (AMD EPYC, Intel Xeon).", "r²SCAN relaxation, 127 runs (175 atoms): 171 to 1,363 s each on 16 vCPUs (AMD EPYC, Intel Xeon).", "HSE06 single point, 3 runs (175 atoms): 626 to 751 s each on 16 vCPUs (AMD EPYC).", "r²SCAN relaxation (175 atoms): 1,046 s on 16 vCPUs (Intel Xeon)."]}